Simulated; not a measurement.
{"formula": "BaCaAl4O8", "space_group": "Imm2", "property": "relaxed structure and formation energy", "method": {"name": "r²SCAN", "program": "dft", "known_error": "On oxides and halides in our tests, it missed measured formation enthalpies by 0.07 eV per atom and volumes by 1% on average. Its competing phases and elements may have used any of our builds. Put on one zero, their energies agreed within 0.13 meV per atom in nine of ten, but about one magnetic run in fifty ended in another state."}, "notes": ["A learned potential took the relaxation's first steps, and DFT finished it. No distortion of lower symmetry was looked for, except any that an order of spins or orbitals brings, so the crystal may be unstable against one.", "The hull is built from a list of measured and predicted phases of these elements, in the same method. Most of those were relaxed by a learned potential and then loosely by DFT, which in a few left the potential's cell as it was.", "A label such as O1 counts that element's sites, in the structure's order.", "The formation energy is relative to bcc Ba, fcc Ca, fcc Al and O₂ molecules.", "The gap in r²SCAN is typically 20 to 30% too narrow, by our tests."], "structure": {"cell": {"a": 8.147, "b": 9.03, "c": 5}, "sites": [["Ba", "2a", 0, 0, 0], ["Ca", "2b", 0, 0.5, 0.4321], ["Al", "8e", 0.2047, 0.333, 0.9572], ["O", "4c", 0.2046, 0, 0.5592], ["O", "4d", 0, 0.3304, 0.0639], ["O", "8e", 0.2077, 0.3253, 0.6048]], "relaxed_in": "r²SCAN", "before_relaxation": {"source": "a calculated one, made by putting other elements into a structure from the Materials Project or the Crystallography Open Database and relaxing it with the learned potential PET-OMat", "space_group": "Imm2", "cell": {"a": 8.254, "b": 9.117, "c": 5.057}, "sites": [["Ba", "2a", 0, 0, 0], ["Ca", "2b", 0, 0.5, 0.4368], ["Al", "8e", 0.2042, 0.333, 0.9635], ["O", "4c", 0.2059, 0, 0.5666], ["O", "4d", 0, 0.3305, 0.0686], ["O", "8e", 0.2083, 0.325, 0.6116]]}}, "values": {"formation_energy_eV_per_atom": -3.336, "energy_above_hull_meV_per_atom": 0, "cohesive_energy_eV_per_atom": 6.28, "band_gap_eV": 5.35, "gap_is_direct": false, "least_direct_gap_eV": 5.67, "density_g_per_cm3": 3.73, "volume_Å3_per_atom": 13.14, "magnetic_order": "none", "dimensions_of_bonding": 3, "is_polar": true, "nearest_neighbours_Å": {"Al–O": 1.75, "Ca–O": 2.39, "Ba–O": 2.76}, "neighbours": {"Ba": "10 O at 2.76 to 3.26 Å", "Ca": "8 O (2 at 2.39, 4 at 2.47 and 2 at 3.04 Å) [2 more O at 3.51 Å]", "Al": "4 O (1 at 1.75 and 3 at 1.76 Å) [AlO₄ tetrahedron, angles 104 to 114°]", "O1": "2 Al at 1.76 Å (118° apart), 2 Ba at 2.76 and 3.26 Å and 1 Ca at 3.04 Å", "O2": "2 Al at 1.75 Å (145° apart), 1 Ca at 2.39 Å and 1 Ba at 3.00 Å", "O3": "2 Al at 1.76 Å (117° apart), 1 Ca at 2.47 Å and 1 Ba at 2.90 Å"}, "shortest_distances_of_other_pairs_Å": {"Al–Al": 3.01, "Ca–Al": 3.27, "Ba–Al": 3.45}, "lowest_mixture_of_other_formulas": [{"formula": "BaAl2O4", "space_group": "P6_3", "share_of_atoms": 0.5, "formation_energy_eV_per_atom": -3.326, "structure_is_from": "the Materials Project"}, {"formula": "CaAl2O4", "space_group": "P2_1/m", "share_of_atoms": 0.5, "formation_energy_eV_per_atom": -3.327, "structure_is_from": "the Materials Project"}], "energy_above_that_mixture_meV_per_atom": -9}, "notes_on_the_results": {"notes": ["Through its 10 O, Ba shares faces with 2 Ca, edges with 2 Ba and 8 Al, and corners with 4 Ca and 4 Al. Through its 8 O, Ca shares faces with 2 Ba, edges with 4 Al, and corners with 4 Ba and 8 Al. Through its 4 O, Al shares edges with 2 Ba and 1 Ca, and corners with 1 Ba, 2 Ca and 4 Al (Al–O–Al 117 to 145°).", "Another structure of this formula, one from OQMD in space group P-31m, lies 1 meV per atom above the crystal, which counts as a tie, and its volume is about 3% smaller.", "The relaxed crystal is itself among the listed phases, one from OQMD.", "No moments survive from a start with parallel spins.", "The band gap is indirect, from the zone-boundary point k = (0, 0.5, 0.5) to Γ. The least direct gap lies at Γ. Here k is in the reciprocal axes of the conventional cell."]}, "run_times": {"relaxation_and_ground_state": ["The learned potential PET-MAD, first guess at the structure, which DFT may not use (14 atoms): 17 s on 4 vCPUs (Intel Xeon).", "r²SCAN single point, 2 runs (14 atoms): 11 s (45 k-points, spin-polarised) and 12 s (256 k-points) on 4 vCPUs (AMD EPYC).", "r²SCAN relaxation (14 atoms, 45 k-points, 5 steps): 10 s on 4 vCPUs (AMD EPYC).", "r²SCAN single point with band energies, 2 runs (14 atoms, 45 k-points): 9 s (bands at 19 k-points) and 21 s (bands at 71 k-points) on 4 vCPUs (AMD EPYC).", "Together these used 5.3 vCPU-minutes."]}}